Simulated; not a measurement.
{"formula": "Cr3AlC2", "space_group": "P6_3/mmc", "property": "electric field gradients and quadrupole couplings", "method": {"name": "r²SCAN", "program": "dft", "known_error": "In our tests on 74 crystals, none a known magnet or with a U, 83 quadrupole couplings lay typically 10% from the measured ones, but small ones can be far off, and in four salts with nearly degenerate d orbitals Fe's Mössbauer splittings were mostly 1.6 to 3 times too large."}, "notes": ["The gradients are for atoms at rest. Vzz is the tensor's principal value of largest size. A coupling is the size of eQVzz/h, for the isotope's tabulated quadrupole moment Q (Stone, IAEA, INDC(NDS)-0833, 2021). A site's number counts its element's sites in the structure's order.", "The gradients are those of the magnetic state, whose order, uneven filling of the orbitals or slight distortion can give a site a gradient or an asymmetry that the structure's symmetry forbids. Where it makes a site's atoms differ, the largest is given. An NQR line leaves out the hyperfine field of that order, which would split it.", "The remaining notes are on the crystal's structure and ground state.", "r²SCAN puts the magnetic metals Cr, Fe and Co too low in energy beside many of their compounds, so one that has been made can seem unstable, most of all where that element is among its competing phases.", "r²SCAN can give a metal moments that are too large, or that the real one lacks, and can choose the wrong order."], "caution": "Some of these results are doubtful; see the notes after them.", "structure": {"cell": {"a": 2.95, "c": 17.325}, "sites": [["Cr", "2a", 0, 0, 0], ["Cr", "4f", "1/3", "2/3", 0.1262], ["Al", "2b", 0, 0, 0.25], ["C", "4f", "1/3", "2/3", 0.5693]], "relaxed_in": "r²SCAN", "starting_structure": "a calculated one from the Open Quantum Materials Database"}, "values": {"sites": {"Cr1": {"Vzz_1e21_V_per_m2": 2.13, "asymmetry": 0.0, "isotope": "53Cr", "quadrupole_coupling_size_MHz": 7.72, "highest_NQR_line_MHz": 3.86}, "Cr2": {"Vzz_1e21_V_per_m2": 2.18, "asymmetry": 0.0, "isotope": "53Cr", "quadrupole_coupling_size_MHz": 7.89, "highest_NQR_line_MHz": 3.95}, "Al": {"Vzz_1e21_V_per_m2": -4.05, "asymmetry": 0.0, "Vzz_axis": "along c", "isotope": "27Al", "quadrupole_coupling_size_MHz": 14.4, "highest_NQR_line_MHz": 4.31}, "C": {"Vzz_1e21_V_per_m2": 0.41, "asymmetry": 0.0}}}, "ground_state": {"method": "r²SCAN", "program": "dft", "energy_above_hull_meV_per_atom": 36, "magnetic_order": "ferrimagnetic"}, "notes_on_the_results": {"notes": ["By Löwdin's projections, Al's p orbital along the axis of Vzz holds 0.97 electrons, and the two across it 0.65 each on average. These counts move charge from anions to cations, so they compare only between sites with like neighbours, and to about 0.03 electron. In our tests such counts followed large changes of a gradient, but not always those of about 10%.", "At Cr1, Cr2 and C, a coarser mesh of k-points may change the gradient by up to a quarter, or by 0.04 × 10²¹ V/m² where it is small."]}, "run_times": {"this_property": ["r²SCAN single point with electric field gradients, 2 runs (12 atoms, spin-polarised): 15 s (867 k-points) and 28 s (1,936 k-points) on 16 vCPUs (AMD EPYC).", "r²SCAN single point (12 atoms, 867 k-points, spin-polarised): 16 s on 16 vCPUs (AMD EPYC).", "Together these used 16 vCPU-minutes."]}}